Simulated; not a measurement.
{"formula": "BaBi2F8", "space_group": "C2/m", "property": "electronic permittivity and Born charges", "method": {"name": "HSE06 perturbation theory, with the ions held, on the structure from r²SCAN", "program": "dft", "known_error": "In our tests of HSE06 on 19 crystals without moments, the electronic permittivity was typically 2% from the measured one, and at worst 35% too low."}, "notes": ["The indices and the reflectance, at normal incidence, hold well below the gap and above the vibrations, and the polarisability is by Clausius and Mossotti's relation. A single permittivity is a mean over directions, and the single index and the reflectance follow from the mean electronic permittivity. The principal indices are listed lowest first, and the birefringence is their spread.", "Tensors have x along a and y in the plane of a and b, and a Born tensor is that of the atom at its site's listed position, with a row for each direction of the field. An element's sites are numbered in the structure's order.", "The structure's stability wasn't tested in HSE06.", "The values leave out spin–orbit coupling.", "The remaining notes are on the crystal's structure and ground state.", "Without spin–orbit coupling, the gap in r²SCAN of a compound of Pb, Bi or Po can be far wider than the real one, as it is in PbTe and Bi₂Te₃.", "With spin–orbit coupling a gap in r²SCAN is usually too narrow, so it needn't be nearer the real one than the gap without."], "structure": {"cell": {"a": 7.189, "b": 10.806, "c": 4.374, "beta": 100.86}, "sites": [["Ba", "2a", 0, 0, 0], ["Bi", "4h", 0, 0.3235, 0.5], ["F", "4g", 0, 0.2511, 0], ["F", "4i", 0.3826, 0, 0.2082], ["F", "8j", 0.1857, 0.1365, 0.5649]], "relaxed_in": "r²SCAN", "starting_structure": "a calculated one, made by putting other elements into a structure from the Materials Project or the Crystallography Open Database and relaxing it with the learned potential PET-OMat"}, "values": {"electronic_permittivity": 2.9, "refractive_index": 1.7, "principal_refractive_indices": [1.678, 1.709, 1.721], "birefringence": 0.043, "reflectance_below_the_gap": 0.068, "electronic_polarisability_Å3_per_formula_unit": 15.4, "electronic_permittivity_tensor": [[2.94, 0, -0.05], [0, 2.92, 0], [-0.05, 0, 2.84]], "born_charges_e": [{"site": "Ba", "mean": 2.8, "tensor": [[2.74, 0, 0.08], [0, 2.99, 0], [0.22, 0, 2.65]]}, {"site": "Bi", "mean": 4.57, "tensor": [[4.73, 0, -0.29], [0, 4.69, 0], [-0.35, 0, 4.29]]}, {"site": "F1", "mean": -1.52, "tensor": [[-0.67, 0, 0.38], [0, -1.12, 0], [0.45, 0, -2.77]]}, {"site": "F2", "mean": -1.45, "tensor": [[-1.0, 0, -0.36], [0, -2.2, 0], [-0.42, 0, -1.14]]}, {"site": "F3", "mean": -1.5, "tensor": [[-2.22, 0.24, 0.12], [0.25, -1.43, 0.07], [0.11, 0.09, -0.85]]}]}, "ground_state": {"method": "r²SCAN", "program": "dft", "energy_above_hull_meV_per_atom": 4, "magnetic_order": "none"}, "run_times": {"this_property": ["HSE06 single point (11 atoms, 16 k-points): 14 s on 16 vCPUs (Intel Xeon).", "HSE06 DFPT permittivity and Born charges with their ground state (11 atoms, 16 k-points, further k-points of its own for the field's response): 37 s on 16 vCPUs (Intel Xeon).", "Together these used 14 vCPU-minutes."]}}